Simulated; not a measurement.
{"formula": "La6YMg2", "space_group": "Fmmm", "property": "electric field gradients and quadrupole couplings", "method": {"name": "r²SCAN", "program": "dft", "known_error": "These runs use the DFT code's usual PAW data, as the ground state did."}, "notes": ["The gradients are for atoms at rest. Vzz is the tensor's principal value of largest size. A coupling is the size of eQVzz/h, for the isotope's tabulated quadrupole moment Q (Stone, IAEA, INDC(NDS)-0833, 2021). A site's number counts its element's sites in the structure's order.", "The gradients are those of the magnetic state, whose order, uneven filling of the orbitals or slight distortion can give a site a gradient or an asymmetry that the structure's symmetry forbids. Where it makes a site's atoms differ, the largest is given. An NQR line leaves out the hyperfine field of that order, which would split it."], "caution": "Some of these results are doubtful; see the notes after them.", "values": {"sites": {"La1": {"Vzz_1e21_V_per_m2": 7.01, "asymmetry": 0.83, "Vzz_axis": "along a", "isotope": "139La", "quadrupole_coupling_size_MHz": 34.9, "highest_NQR_line_MHz": 6.93}, "La2": {"Vzz_1e21_V_per_m2": 6.72, "asymmetry": 0.23, "Vzz_axis": "at 58° to its shortest bond (to Mg)", "isotope": "139La", "quadrupole_coupling_size_MHz": 33.5, "highest_NQR_line_MHz": 7.13}, "Y": {"Vzz_1e21_V_per_m2": 2.21, "asymmetry": 0.04}, "Mg": {"Vzz_1e21_V_per_m2": 0.1, "asymmetry": 0.15, "isotope": "25Mg", "quadrupole_coupling_size_MHz": 0.465, "highest_NQR_line_MHz": 0.139}}}, "structure": {"cell": {"a": 5.75, "b": 12.48, "c": 17.481}, "sites": [["La", "8h", 0, 0.3367, 0], ["La", "16m", 0, 0.1511, 0.1735], ["Y", "4a", 0, 0, 0], ["Mg", "8i", 0, 0, 0.3431]], "relaxed_in": "r²SCAN", "starting_structure": "a calculated one from the Alexandria database"}, "ground_state": {"method": "r²SCAN", "program": "dft", "energy_above_hull_meV_per_atom": null, "magnetic_order": "ferrimagnetic", "kind_of_order_is_decided_in_this_method": false}, "notes_on_the_results": {"notes": ["At Y and Mg, a coarser mesh of k-points may change the gradient by up to a quarter, or by 0.04 × 10²¹ V/m² where it is small.", "Where the asymmetry is near 1, Vzz's sign and axis say little.", "The remaining notes are on the crystal's structure and ground state.", "The magnetic order is undecided, since the lowest states are too close to rank with confidence. DFT often gives a metal weak moments that the real one lacks, so this one's may not be real.", "We don't give the energy above the hull, which is in doubt."]}, "run_times": {"this_property": ["r²SCAN single point with electric field gradients (9 atoms, 1,372 k-points, spin-polarised): 5.3 min on 16 vCPUs (Intel Xeon).", "r²SCAN single point with electric field gradients on a coarser k-mesh as a check (9 atoms, 648 k-points, spin-polarised): 8.7 min on 16 vCPUs (Intel Xeon).", "Together these used 3.7 vCPU-hours."]}}